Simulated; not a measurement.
{"series": "Monolayers with O₂ on the site of an atom", "what_changes": "the host", "about": "These values are gathered from the members' own records, and the series may have further members that aren't given here. A pair of members is compared in the methods that have both. The methods disagree on it if two put it in opposite orders, each by more than any stated margin, and it's otherwise too close to tell if one is within that margin. Signs are counted likewise. A percentage is null where the mean size is within the margin. Agreement between methods doesn't show that they're right.", "quantities": [{"quantity": "the neutral defect's formation energy, with every element from its own phase, in eV", "methods_and_checks": ["Plane-wave DFT, of single defects or pairs in free-standing monolayers, in cells of 72 to 252 sites at Γ, with no spin–orbit coupling. Each charge's lowest shape and spin was searched for, and charged cells are corrected to a lone defect. HSE06, r²SCAN+rVV10 and rev-vdW-DF2 are relaxed on their own lattices. The screened hybrid, whose exact exchange follows the sheet's screening, is a single point on HSE06's structure. X_Y is X on a site of Y, v a vacancy, ad an adatom and i an interstitial. The levels missed their lab check, by about 15% of the gap against 12 that were measured on substrates, and ordered those no better than chance. HSE06's type of doping was right in 24 of 26 cases. No formation energy was checked against a measurement."], "members": [{"member": "O₂_P in phosphorene", "HSE06": -3.26, "r²SCAN+rVV10": -3.71, "rev-vdW-DF2": -3.6}, {"member": "O₂_As in arsenene", "note": "The defect overlaps its images, so this value depends on the cell's size. In r²SCAN+rVV10 it moves by +0.27 eV from Γ to the zone's boundary. The defect bends or strains the whole cell, so its energies depend on the cell's size, and a substrate would change them.", "HSE06": -1.72, "r²SCAN+rVV10": -2.15, "rev-vdW-DF2": -2.28}, {"member": "O₂_Sb in antimonene", "note": "The defect overlaps its images, so this value depends on the cell's size. In r²SCAN+rVV10 it moves by +0.15 eV from Γ to the zone's boundary. At the charge 0, r²SCAN+rVV10 has another shape or spin than HSE06, and rev-vdW-DF2 starts from that. The defect bends or strains the whole cell, so its energies depend on the cell's size, and a substrate would change them.", "HSE06": -2.07, "r²SCAN+rVV10": -2.62, "rev-vdW-DF2": -2.67}], "agreement": {"margin": 0.1, "all methods": {"on_each_member's_sign": {"agree": 3, "disagree": 0}, "on_each_pair's_order": {"agree": 3, "disagree": 0}}, "r²SCAN+rVV10 against HSE06": {"on_each_member's_sign": {"agree": 3, "disagree": 0}, "on_each_pair's_order": {"agree": 3, "disagree": 0}, "mean_difference": -0.477, "mean_absolute_difference_as_percent_of_the_mean_size": 20.3, "mean_absolute_difference_in_changes_between_members_as_percent_of_their_mean_size": 7.8}, "rev-vdW-DF2 against HSE06": {"on_each_member's_sign": {"agree": 3, "disagree": 0}, "on_each_pair's_order": {"agree": 3, "disagree": 0}, "mean_difference": -0.5, "mean_absolute_difference_as_percent_of_the_mean_size": 21.3, "mean_absolute_difference_in_changes_between_members_as_percent_of_their_mean_size": 16.9}}}, {"quantity": "the (+1/0) level, in eV above the middle of each method's own gap", "methods_and_checks": ["Plane-wave DFT, of single defects or pairs in free-standing monolayers, in cells of 72 to 252 sites at Γ, with no spin–orbit coupling. Each charge's lowest shape and spin was searched for, and charged cells are corrected to a lone defect. HSE06, r²SCAN+rVV10 and rev-vdW-DF2 are relaxed on their own lattices. The screened hybrid, whose exact exchange follows the sheet's screening, is a single point on HSE06's structure. X_Y is X on a site of Y, v a vacancy, ad an adatom and i an interstitial. The levels missed their lab check, by about 15% of the gap against 12 that were measured on substrates, and ordered those no better than chance. HSE06's type of doping was right in 24 of 26 cases. No formation energy was checked against a measurement."], "members": [{"member": "O₂_P in phosphorene", "note": "HSE06's gap is 1.60 eV.", "HSE06": -0.84, "screened hybrid": -0.9, "r²SCAN+rVV10": -0.84, "rev-vdW-DF2": -0.67}, {"member": "O₂_As in arsenene", "note": "HSE06's gap is 2.27 eV. The defect overlaps its images, so this value depends on the cell's size. In r²SCAN+rVV10 it moves by -0.13 eV from Γ to the zone's boundary.", "HSE06": -1.1, "screened hybrid": -1.21, "r²SCAN+rVV10": -1.11, "rev-vdW-DF2": -0.87}, {"member": "O₂_Sb in antimonene", "note": "HSE06's gap is 1.80 eV. The defect overlaps its images, so this value depends on the cell's size. In r²SCAN+rVV10 it moves by -0.14 eV from Γ to the zone's boundary. At the charge 0, r²SCAN+rVV10 has another shape or spin than HSE06, and rev-vdW-DF2 starts from that.", "HSE06": -0.93, "screened hybrid": -1.02, "r²SCAN+rVV10": -0.9, "rev-vdW-DF2": -0.7}], "agreement": {"margin": 0.1, "all methods": {"on_each_member's_sign": {"agree": 3, "disagree": 0}, "on_each_pair's_order": {"agree": 2, "disagree": 0, "too_close_to_tell": 1}}, "screened hybrid against HSE06": {"on_each_member's_sign": {"agree": 3, "disagree": 0}, "on_each_pair's_order": {"agree": 2, "disagree": 0, "too_close_to_tell": 1}, "mean_difference": -0.0867, "mean_absolute_difference_as_percent_of_the_mean_size": 9.1, "mean_absolute_difference_in_changes_between_members_as_percent_of_their_mean_size": 19.2}, "r²SCAN+rVV10 against HSE06": {"on_each_member's_sign": {"agree": 3, "disagree": 0}, "on_each_pair's_order": {"agree": 2, "disagree": 0, "too_close_to_tell": 1}, "mean_difference": 0.00667, "mean_absolute_difference_as_percent_of_the_mean_size": 1.4, "mean_absolute_difference_in_changes_between_members_as_percent_of_their_mean_size": 15.4}, "rev-vdW-DF2 against HSE06": {"on_each_member's_sign": {"agree": 3, "disagree": 0}, "on_each_pair's_order": {"agree": 2, "disagree": 0, "too_close_to_tell": 1}, "mean_difference": 0.21, "mean_absolute_difference_as_percent_of_the_mean_size": 22.0, "mean_absolute_difference_in_changes_between_members_as_percent_of_their_mean_size": 23.1}}}, {"quantity": "the (0/-1) level, in eV above the middle of each method's own gap", "methods_and_checks": ["Plane-wave DFT, of single defects or pairs in free-standing monolayers, in cells of 72 to 252 sites at Γ, with no spin–orbit coupling. Each charge's lowest shape and spin was searched for, and charged cells are corrected to a lone defect. HSE06, r²SCAN+rVV10 and rev-vdW-DF2 are relaxed on their own lattices. The screened hybrid, whose exact exchange follows the sheet's screening, is a single point on HSE06's structure. X_Y is X on a site of Y, v a vacancy, ad an adatom and i an interstitial. The levels missed their lab check, by about 15% of the gap against 12 that were measured on substrates, and ordered those no better than chance. HSE06's type of doping was right in 24 of 26 cases. No formation energy was checked against a measurement."], "members": [{"member": "O₂_P in phosphorene", "note": "HSE06's gap is 1.60 eV.", "HSE06": 0.48, "screened hybrid": 0.49, "r²SCAN+rVV10": 0.46, "rev-vdW-DF2": 0.44}, {"member": "O₂_As in arsenene", "note": "HSE06's gap is 2.27 eV.", "HSE06": 0.66, "screened hybrid": 0.68, "r²SCAN+rVV10": 0.61, "rev-vdW-DF2": 0.49}, {"member": "O₂_Sb in antimonene", "note": "HSE06's gap is 1.80 eV. At the charge 0, r²SCAN+rVV10 has another shape or spin than HSE06, and rev-vdW-DF2 starts from that.", "HSE06": 0.49, "screened hybrid": 0.49, "r²SCAN+rVV10": 0.41, "rev-vdW-DF2": 0.31}], "agreement": {"margin": 0.1, "all methods": {"on_each_member's_sign": {"agree": 3, "disagree": 0}, "on_each_pair's_order": {"agree": 1, "disagree": 0, "too_close_to_tell": 2}}, "screened hybrid against HSE06": {"on_each_member's_sign": {"agree": 3, "disagree": 0}, "on_each_pair's_order": {"agree": 2, "disagree": 0, "too_close_to_tell": 1}, "mean_difference": 0.01, "mean_absolute_difference_as_percent_of_the_mean_size": 1.8, "mean_absolute_difference_in_changes_between_members_as_percent_of_their_mean_size": 11.1}, "r²SCAN+rVV10 against HSE06": {"on_each_member's_sign": {"agree": 3, "disagree": 0}, "on_each_pair's_order": {"agree": 2, "disagree": 0, "too_close_to_tell": 1}, "mean_difference": -0.05, "mean_absolute_difference_as_percent_of_the_mean_size": 9.2, "mean_absolute_difference_in_changes_between_members_as_percent_of_their_mean_size": 33.3}, "rev-vdW-DF2 against HSE06": {"on_each_member's_sign": {"agree": 3, "disagree": 0}, "on_each_pair's_order": {"agree": 1, "disagree": 0, "too_close_to_tell": 2}, "mean_difference": -0.13, "mean_absolute_difference_as_percent_of_the_mean_size": 23.9, "mean_absolute_difference_in_changes_between_members_as_percent_of_their_mean_size": 77.8}}}]}